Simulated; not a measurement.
{"subject": "Diffusion of one Pt adatom on Au(111) under 3% of biaxial tension", "series": ["Adatoms on Au(111) under 3% of biaxial tension, in which the adatom changes", "Pt adatoms on Au(111), under strain, in which the biaxial strain changes"], "substrate": "The cell has Au₆₄ and one adatom, in 11.95 × 11.95 Å at 60°, and is 22.6 Å high. It was cut from the fcc crystal (a = 4.101 Å in r²SCAN+rVV10), with close-packed rows along x, and its lowest 32 atoms are held. The clean slab was relaxed in each semilocal method, also from one random shake, which found nothing lower by over 0.02 eV. No other reconstruction was tried, whatever the real face does.", "method": {"r²SCAN+rVV10": "Plane-wave PAW in the DFT code, with a cutoff of 570 eV (the middle of a smooth one), 3 × 3 k-points centred on Γ, Gaussian smearing of 0.15 eV extrapolated to zero, and a dipole correction. Sites and saddles were run without spin, unless a test of each found a lower magnetic state. Each site and saddle is converged to 0.03 eV/Å on DFT's own forces, and each saddle's DFT curvature along its path is negative or nearly zero, unless a doubt says otherwise. Forces had an SCF tolerance of 1e-6 eV an atom, which is looser than the default. Each energy had the default, and the program's search for lower electronic states.", "PBEsol": "Converged in the same way at its own lattice constant (-0.4%), with a cutoff of 420 eV. Its points began at r²SCAN+rVV10's, and it had no search of its own for other sites or paths.", "RPBE": "Converged in the same way at its own lattice constant (+2.4%), with a cutoff of 420 eV. Its points began at r²SCAN+rVV10's, and it had no search of its own for other sites or paths.", "search": "The learned potential PET-MAD-S v1.6.0, corrected to this case's 22 r²SCAN+rVV10 points, proposed the structures. From 6 unlike places it found 2 sites and traced 2 paths between sites, and 4 exchanges with one surface atom, of which DFT followed the lowest if it came within about 0.6 eV of the hops. Every energy here is DFT's, but which sites a saddle joins, and the stability of each point in other directions, rest on that corrected potential.", "left_out": "The energies have no zero-point or thermal part, and no spin–orbit coupling. The cell is neutral, and the surface has no defects but those named."}, "known_errors": ["No measurement on a strained, capped, alloyed or partly covered metal was compared. Against 87 measured barriers on flat faces, mostly of metals, r²SCAN+rVV10's median error is 26% (0.08 eV), more often too high than too low, which misses our mark of 20%. Between cases that share an adatom or a substrate and differ by over 0.1 eV, it has the right order in 169 of 186 pairs, with a mean error of 47% of the mean difference. The measurements have errors too, and those of different laboratories sometimes differ severalfold. On the 67 that all three have, the median errors are 25% in r²SCAN+rVV10, 26% in PBEsol and 19% in RPBE.", "Against 26 measured adsorption energies of metal atoms, nearly all on metals, r²SCAN+rVV10's median error is 26% (0.53 eV; always guessing the measured median gives 15%), and it binds too strongly in 21. That misses our mark of 10%.", "A harder search from other starts, begun on another potential, was made for 24 random cases of this sort. It changed none of 31 barriers by over 0.03 eV, and 2 more had a value in only one of the searches. Rearranged structures are only met by chance, and it met one over 0.1 eV below the usual search's lowest in 1 of those cases. In one its lowest site was 1.6 eV (20%) higher.", "In 15 random cases on flat metals, two more layers with a finer k-mesh and more vacuum changed barriers by a mean of 0.01 eV (2% of their mean size) and at most 0.03 eV, and adsorption energies by a mean of 0.04 eV (1% or less of their mean size) and at most 0.14 eV. In 1 case the larger cell gave no barrier. In one more the two cells' lowest sites were unlike structures, 2.8 eV apart.", "In 11 random cases on flat metals, a wider cell changed barriers by a mean of 0.01 eV (3% of their mean size) and at most 0.07 eV, and adsorption energies by a mean of 0.04 eV (1% of their mean size) and at most 0.11 eV. In one more the two cells' lowest sites were unlike structures, 1.1 eV apart."], "meanings": "An adsorption energy is from the clean slab and the free atom, and is negative where the atom binds. A barrier for hopping is the highest saddle on the lowest route that was found from the adatom's lowest site to a copy of it, less that site's energy. A structure counts as rearranged, and not as a site, if an atom of the slab has left its place, or if the adatom lies over 2 Å below where it would touch the slab from above (by covalent radii). In an exchange the adatom takes a surface atom's place, and that atom becomes the adatom. Its barrier also counts from the lowest site.", "energies_eV": {"barrier for hopping, in the easiest direction": {"r²SCAN+rVV10": 0.227, "PBEsol": 0.226, "RPBE": 0.181}, "barrier for exchange with a surface atom": {"r²SCAN+rVV10": 0.536, "PBEsol": 0.591, "RPBE": 0.379}, "adsorption energy": {"r²SCAN+rVV10": -4.498, "PBEsol": -4.672, "RPBE": -3.59}}, "agreement_between_methods": ["The barrier for hopping spans 0.046 eV among these 3 methods, or 22% of their mean size.", "The adsorption energy spans 1.082 eV among these 3 methods, or 25% of their mean size.", "Of the easiest hop and exchange, the easiest hop is lower in r²SCAN+rVV10, PBEsol and RPBE.", "They agree on the sign of each energy that more than one of them gives."], "rates_per_second": {"about": "At 25, 100, 250 and 400 °C, for crossing one copy of that saddle from the site that its barrier counts from, by transition-state theory with no tunnelling or recrossing. Every method takes r²SCAN+rVV10's prefactors, which treat the adatom alone, on a held slab, as a quantum harmonic oscillator. The prefactors haven't been checked against measurements, and an error of 0.1 eV in a barrier changes a rate 49-fold at 25 °C and 5.6-fold at 400 °C.", "hopping, in the easiest direction": {"prefactor": "2.5e12, 2.5e12, 2.4e12, 2.4e12 (from vibrations of 2.9, 3.0 and 3.6 THz at the site, and 3.5 and 3.6 THz across the saddle)", "r²SCAN+rVV10": "3.6e8, 2.1e9, 1.6e10, 4.9e10", "PBEsol": "3.7e8, 2.2e9, 1.6e10, 5.0e10", "RPBE": "2.1e9, 8.8e9, 4.4e10, 1.1e11", "fastest_over_slowest": "6, 4.2, 2.8, 2.2"}, "exchange with a surface atom": {"prefactor": "2.5e12, 2.5e12, 2.4e12, 2.4e12 (assumed to be that for hopping in the easiest direction, so these rates may be tenfold off or more)", "r²SCAN+rVV10": "2.1e3, 1.4e5, 1.7e7, 2.4e8", "PBEsol": "2.5e2, 2.6e4, 5.0e6, 9.2e7", "RPBE": "9.6e5, 1.9e7, 5.5e8, 3.6e9", "fastest_over_slowest": "3.8e3, 7.3e2, 1.1e2, 39"}}, "routes_in_r²SCAN+rVV10": {"barrier for hopping, in the easiest direction": "Routes of this height span the whole plane. On the corrected potential one of them has 2 moves, of 1.7 and 1.7 Å, and advances by (3.0, 0.0) Å.", "barrier for exchange with a surface atom": "On the corrected potential the Au atom that is pushed out ends 3.3 Å from where the adatom was."}, "sites_and_saddles_in_r²SCAN+rVV10": {"lowest site": {"place": "an fcc hollow (above no atom of the second layer)", "nearest_neighbours_A": "3 Au at 2.57", "height_over_the_clean_slab's_outermost_atom_A": 1.64, "most_displaced_atom_of_the_slab": "Au, by 0.30 Å", "adatom's_Bader_charge_e": -0.16, "adatom's_Hirshfeld_moment_muB": 0.0, "change_in_the_work_function_eV": -0.01, "atoms_around_the_adatom_A": "Pt 0.00 0.00 0.00; Au 1.75 -1.01 -1.59; Au -1.75 -1.01 -1.59; Au 0.00 2.02 -1.59; Au 3.00 1.73 -1.65; Au 0.00 -3.47 -1.65; Au -3.00 1.73 -1.65"}, "saddle of the hop": {"energy_over_the_lowest_site_eV": 0.227, "place": "0.3 Å from a bridge", "nearest_neighbours_A": "2 Au at 2.54, 1 Au at 2.73, 1 Au at 3.04", "height_over_the_clean_slab's_outermost_atom_A": 1.62, "most_displaced_atom_of_the_slab": "Au, by 0.43 Å", "adatom's_Bader_charge_e": -0.16, "adatom's_Hirshfeld_moment_muB": 0.0, "change_in_the_work_function_eV": 0.03, "adatom's_rough_share_of_the_motion_along_the_path": 0.58, "atoms_around_the_adatom_A": "Pt 0.00 0.00 0.00; Au 0.68 -1.82 -1.64; Au -1.25 1.49 -1.64; Au 1.98 1.14 -1.48; Au -2.29 -1.32 -1.51; Au 0.49 0.28 -3.83"}, "saddle of the exchange": {"energy_over_the_lowest_site_eV": 0.536, "nearest_neighbours_A": "1 Au at 2.47, 1 Au at 2.49, 1 Au at 2.50, 1 Au at 2.76", "height_over_the_clean_slab's_outermost_atom_A": 0.6, "most_displaced_atom_of_the_slab": "Au, by 1.00 Å, with its neighbours 1 Pt at 2.47, 2 Au at 2.57, 1 Au at 2.95, 1 Au at 2.96 Å", "adatom's_Bader_charge_e": -0.12, "adatom's_Hirshfeld_moment_muB": 0.0, "change_in_the_work_function_eV": 0.13, "adatom's_rough_share_of_the_motion_along_the_path": 0.26, "atoms_around_the_adatom_A": "Pt 0.00 0.00 0.00; Au 0.01 -2.47 -0.13; Au -2.04 1.35 -0.49; Au 2.04 1.35 -0.49; Au 0.01 0.15 -2.75; Au -2.74 -1.47 -0.54; Au 2.77 -1.46 -0.54; Au 0.01 3.55 -0.60; Au -1.42 -2.42 -2.85; Au 1.45 -2.41 -2.85; Au -2.96 0.13 -2.89; Au 2.98 0.13 -2.89"}, "end of the exchange": {"nearest_neighbours_A": "1 Au at 2.61, 1 Au at 2.67, 2 Au at 2.81, 2 Au at 2.82, 2 Au at 2.92", "height_over_the_clean_slab's_outermost_atom_A": -0.13, "most_displaced_atom_of_the_slab": "Au, by 2.34 Å, with its neighbours 1 Pt at 2.61, 2 Au at 2.68 Å", "place": "in the place of the atom that it pushed out", "adatom's_Bader_charge_e": -0.11, "adatom's_Hirshfeld_moment_muB": 0.0, "change_in_the_work_function_eV": -0.07, "atoms_around_the_adatom_A": "Pt 0.00 0.00 0.00; Au 0.00 -1.82 1.87; Au 0.00 1.53 -2.19; Au 1.50 2.36 0.15; Au -1.50 2.36 0.15; Au -1.46 -1.15 -2.12; Au 1.46 -1.15 -2.12; Au -2.91 -0.24 0.13; Au 2.91 -0.24 0.13; Au 1.69 -2.99 0.16; Au -1.69 -2.99 0.16; Au -2.98 1.46 -2.15; Au 2.98 1.46 -2.15"}, "other site 1": {"energy_over_the_lowest_site_eV": 0.144, "place": "an hcp hollow (above an atom of the second layer)", "nearest_neighbours_A": "1 Au at 2.56, 2 Au at 2.57", "height_over_the_clean_slab's_outermost_atom_A": 1.59, "most_displaced_atom_of_the_slab": "Au, by 0.35 Å", "adatom's_Bader_charge_e": -0.16, "adatom's_Hirshfeld_moment_muB": 0.0, "change_in_the_work_function_eV": 0.04, "atoms_around_the_adatom_A": "Pt 0.00 0.00 0.00; Au 1.79 1.03 -1.52; Au -1.79 1.04 -1.52; Au 0.00 -2.07 -1.52; Au 0.00 0.00 -3.75; Au 3.02 -1.74 -1.58; Au -3.02 -1.74 -1.58; Au 0.00 3.49 -1.58"}}, "clean_surface": {"work_function_eV": {"r²SCAN+rVV10": 5.1, "PBEsol": 5.15, "RPBE": 4.85}, "top_layer's_d_band_centre_from_the_Fermi_level_eV": {"r²SCAN+rVV10": {"Au": -3.59}}}, "free_atom": {"moment_muB": {"r²SCAN+rVV10": 2.0, "PBEsol": 2.0, "RPBE": 2.0}, "has_fractional_occupations_in": ["PBEsol"]}, "run_times": ["r²SCAN+rVV10 relaxation of a bulk metal in the DFT code (1 atoms): 8 s on 8 vCPUs (AMD EPYC).", "r²SCAN+rVV10 relaxation of a clean slab (64 atoms): 360 s on 16 vCPUs (AMD EPYC).", "search for sites and paths on the learned potential PET-MAD-S v1.6.0 (65 atoms): 215 s on 8 vCPUs (AMD EPYC).", "r²SCAN+rVV10 single points that steer the search in the DFT code, 5 runs (65 atoms): 17 to 19 s each on one H100.", "search for sites and paths on the learned potential PET-MAD-S v1.6.0, corrected to the DFT points so far, 4 runs (65 atoms): 105 to 269 s each on 8 vCPUs (AMD EPYC, Intel Xeon).", "r²SCAN+rVV10 points that settle a minimum, and its search for lower states, in the DFT code, 3 runs (65 atoms): 45 to 63 s each on one H100.", "r²SCAN+rVV10 points that settle a saddle, and its search for lower states, in the DFT code, 3 runs (65 atoms): 60 to 64 s each on one H100.", "r²SCAN+rVV10 single point of a clean slab, with the search for lower states, in the DFT code (64 atoms): 41 s on one H100.", "r²SCAN+rVV10 states of a free atom in the DFT code (1 atoms): 323 s on 8 vCPUs (AMD EPYC).", "r²SCAN+rVV10 single points for the adatom's vibrations in the DFT code, 2 runs (65 atoms): 27 to 33 s each on one H100.", "PBEsol relaxation of a bulk metal in the DFT code (1 atoms): 7 s on 8 vCPUs (AMD EPYC).", "PBEsol relaxation of a clean slab, 2 runs (64 atoms): 19 to 255 s each on 16 vCPUs (AMD EPYC).", "PBEsol single point of a clean slab, with the search for lower states, in the DFT code (64 atoms): 622 s on 16 vCPUs (Intel Xeon).", "PBEsol states of a free atom in the DFT code (1 atoms): 16 s on 8 vCPUs (AMD EPYC).", "PBEsol points that settle a minimum, and its search for lower states, in the DFT code, 2 runs (65 atoms): 24 to 31 s each on one H100.", "PBEsol points that settle a saddle, and its search for lower states, in the DFT code, 2 runs (65 atoms): 29 to 36 s each on one H100.", "RPBE relaxation of a bulk metal in the DFT code (1 atoms): 7 s on 8 vCPUs (AMD EPYC).", "RPBE relaxation of a clean slab, 2 runs (64 atoms): 25 to 444 s each on 16 vCPUs (AMD EPYC, Intel Xeon).", "RPBE single point of a clean slab, with the search for lower states, in the DFT code (64 atoms): 649 s on 16 vCPUs (Intel Xeon).", "RPBE states of a free atom in the DFT code (1 atoms): 24 s on 8 vCPUs (AMD EPYC).", "RPBE points that settle a minimum, and its search for lower states, in the DFT code, 2 runs (65 atoms): 27 to 28 s each on one H100.", "RPBE points that settle a saddle, and its search for lower states, in the DFT code, 2 runs (65 atoms): 47 to 99 s each on one H100."]}